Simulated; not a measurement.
{"formula": "CaAg3Al", "space_group": "P6_3/mmc", "property": "relaxed structure and formation energy", "method": {"name": "r²SCAN", "program": "dft", "known_error": "On alloys and other crystals with few anions or none in our tests, it missed measured formation enthalpies by 0.05 eV per atom and volumes by 1.5% on average. Its competing phases and elements may have used any of our builds. Put on one zero, their energies agreed within 0.13 meV per atom in nine of ten, but about one magnetic run in fifty ended in another state."}, "notes": ["A learned potential took the relaxation's first steps, and DFT finished it. No distortion of lower symmetry was looked for, except any that an order of spins or orbitals brings, so the crystal may be unstable against one.", "The hull is built from a list of measured and predicted phases of these elements, in the same method. Most of those were relaxed by a learned potential and then loosely by DFT, which in a few left the potential's cell as it was.", "In our tests the cohesive energies of 22 transition metals missed by 0.4 eV per atom on average, and a compound carries its elements' errors in proportion.", "The states at the Fermi level are averaged over about 0.1 eV.", "The formation energy is relative to fcc Ca, fcc Ag and fcc Al.", "Our list of phases has no other structure of this formula, so none was compared."], "values": {"formation_energy_eV_per_atom": -0.168, "energy_above_hull_meV_per_atom": 91, "cohesive_energy_eV_per_atom": 3.02, "band_gap_eV": 0.0, "states_at_fermi_level_per_eV_per_atom": 0.41, "unenhanced_sommerfeld_coefficient_mJ_per_K2_per_mol_of_atoms": 0.96, "density_g_per_cm3": 6.19, "volume_Å3_per_atom": 20.96, "magnetic_order": "none", "dimensions_of_bonding": 3, "is_polar": false, "nearest_neighbours_Å": {"Ag–Al": 2.62, "Ca–Ag": 3.19}, "neighbours": {"Ca": "12 Ag (6 at 3.19 and 6 at 3.32 Å) [anticuboctahedron]", "Ag": "2 Al at 2.62 Å, 2 Ag at 2.77 Å and 4 Ca (2 at 3.19 and 2 at 3.32 Å)", "Al": "6 Ag at 2.62 Å and 2 Al at 2.76 Å"}, "lowest_mixture_of_other_formulas": [{"formula": "Ca2Ag6Al3", "space_group": "R-3c", "share_of_atoms": 0.733, "formation_energy_eV_per_atom": -0.268, "structure_is_by_analogy": true}, {"formula": "Ca2Ag7", "space_group": "Cmcm", "share_of_atoms": 0.2, "formation_energy_eV_per_atom": -0.218, "structure_is_from": "the Materials Project"}, {"formula": "CaAg2", "space_group": "Imma", "share_of_atoms": 0.067, "formation_energy_eV_per_atom": -0.28, "structure_is_from": "the Materials Project"}], "energy_above_that_mixture_meV_per_atom": 91}, "structure": {"cell": {"a": 6.62, "c": 5.524}, "sites": [["Ca", "2c", "1/3", "2/3", 0.25], ["Ag", "6h", 0.8062, 0.6124, 0.25], ["Al", "2a", 0, 0, 0]], "relaxed_in": "r²SCAN", "before_relaxation": {"source": "a calculated one from the Alexandria database", "space_group": "P6_3/mmc", "cell": {"a": 6.698, "c": 5.534}, "sites": [["Ca", "2c", "1/3", "2/3", 0.25], ["Ag", "6h", 0.8066, 0.6132, 0.25], ["Al", "2a", 0, 0, 0]]}}, "notes_on_the_results": {"notes": ["No lower state came from starting with parallel spins."]}, "run_times": {"relaxation_and_ground_state": ["The learned potential PET-MAD, first guess at the structure, which DFT may not use (10 atoms): 14 s on 4 vCPUs (AMD EPYC).", "r²SCAN single point, 5 runs (10 atoms): from 8 s (189 k-points, light settings) to 25 s (576 k-points) on 4 vCPUs (Intel Xeon), summing to 82 s.", "r²SCAN relaxation, 2 runs (10 atoms, 5 steps): 8 s (252 k-points) and 19 s (576 k-points) on 16 vCPUs (Intel Xeon).", "r²SCAN single point with band energies (10 atoms, 252 k-points, bands at 106 k-points): 5 s on 16 vCPUs (AMD EPYC).", "Together these used 15 vCPU-minutes."]}}